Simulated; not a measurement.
{"formula": "Hf6Cr5Si7", "space_group": "Pnma", "property": "magnetic ground state among collinear orders", "method": {"name": "r²SCAN", "program": "dft", "known_error": "On metals of V to Ni other than oxides and halides in our tests, it told rightly whether a magnet has a net moment or is an antiferromagnet in 82 of 96, made strong magnets' net moments 14% too large on average, and gave moments to 13 of 22 that have no magnetic order. Its competing phases and elements may have used any of our builds. Put on one zero, their energies agreed within 0.13 meV per atom in nine of ten, but about one magnetic run in fifty ended in another state."}, "notes": ["The moments are spins alone, and a site's is that within a sphere whose radius is about 0.4 of its atom's shortest bond.", "A label such as Hf2 counts that element's sites, in the structure's order.", "The values with spin–orbit coupling rest on a further run, with no atom moved and the spins started along c. All the others leave it out.", "r²SCAN puts the magnetic metals Cr, Fe and Co too low in energy beside many of their compounds, so one that has been made can seem unstable, most of all where that element is among its competing phases.", "Plain r²SCAN's moments in the antiferromagnetic metals that we tested were about right where the measured ones are large, but 1 to 2 μB too high where those are about 2 μB or less. Plain r²SCAN also gives moments, small or large, to many metals that have no magnetic order."], "caution": "Some of these results are doubtful; see the notes after them.", "structure": {"cell": {"a": 16.394, "b": 5.13, "c": 13.215}, "sites": [["Hf", "4c", 0.0344, 0.25, 0.1505], ["Hf", "4c", 0.057, 0.25, 0.7673], ["Hf", "4c", 0.063, 0.25, 0.5289], ["Hf", "4c", 0.2088, 0.25, 0.3194], ["Hf", "4c", 0.3248, 0.25, 0.968], ["Hf", "4c", 0.3517, 0.25, 0.6826], ["Cr", "4c", 0.4393, 0.25, 0.1388], ["Cr", "8d", 0.1326, 0.0036, 0.9607], ["Cr", "8d", 0.1888, 0.0031, 0.6633], ["Si", "4c", 0.193, 0.25, 0.1102], ["Si", "4c", 0.2176, 0.25, 0.819], ["Si", "4c", 0.2372, 0.25, 0.5196], ["Si", "4c", 0.376, 0.25, 0.3005], ["Si", "4c", 0.4868, 0.25, 0.5487], ["Si", "8d", 0.0621, 0.5062, 0.3412]], "relaxed_in": "r²SCAN", "starting_structure": "a calculated one from the Materials Project"}, "values": {"magnetic_order": "antiferromagnetic", "kind_of_order_is_decided_in_this_method": true, "net_moment_μB_per_formula_unit": 0.0, "site_moments_μB": {"Hf2": [0.07, -0.07], "Hf3": [0.05, -0.05], "Cr1": [2.03, -2.03], "Cr2": [2.41, -2.41, 2.38, -2.38], "Cr3": [1.66, -1.66, 1.58, -1.58]}, "with_spin_orbit": {"sizes_of_spin_moments_μB": {"Cr": {"from": 1.58, "to": 2.41}}}, "without_it_on_the_same_k_points": {"sizes_of_spin_moments_μB": {"Cr": {"from": 1.59, "to": 2.41}}}, "list_of_orders": [{"order": "spins opposed in half of the Cr1–Cr3 pairs at 2.50 Å, none of the Cr2–Cr3 pairs at 3.98 Å, none at 4.05 Å, none of the Cr2–Cr2 pairs at 4.42 Å and all of the Cr1–Cr1 pairs at 4.90 Å", "energy_meV_per_magnetic_atom": -110}, {"order": "the ground state's order (spins opposed in half of the Cr1–Cr3 pairs at 2.50 Å, none of the Cr2–Cr3 pairs at 3.98 Å, none at 4.05 Å, all of the Cr2–Cr2 pairs at 4.42 Å and all of the Cr1–Cr1 pairs at 4.90 Å)", "energy_meV_per_magnetic_atom": -108}, {"order": "spins opposed in half of the Cr1–Cr3 pairs at 2.50 Å, none of the Cr2–Cr3 pairs at 3.98 Å, none at 4.05 Å, none of the Cr2–Cr2 pairs at 4.42 Å and none of the Cr1–Cr1 pairs at 4.90 Å", "energy_meV_per_magnetic_atom": -105}, {"order": "spins opposed in all of the Cr1–Cr3 pairs at 2.50 Å, all of the Cr2–Cr3 pairs at 3.98 Å, none at 4.05 Å, none of the Cr2–Cr2 pairs at 4.42 Å and none of the Cr1–Cr1 pairs at 4.90 Å (0.5 to 1.9 μB on Cr)", "energy_meV_per_magnetic_atom": -2.9}, {"order": "parallel spins on Cr1 and Cr2 with Cr3 opposed (0.7 to 2.3 μB on Cr)", "energy_meV_per_magnetic_atom": 0}]}, "ground_state": {"method": "r²SCAN", "program": "dft", "energy_above_hull_meV_per_atom": 28}, "notes_on_the_results": {"notes": ["By their coarse meshes of k-points, the list's energies can be several meV off.", "Spins are opposed in half of the Cr1–Cr3 pairs at 2.49 Å and in all of the Cr2–Cr2 pairs at 2.53 Å.", "This is the lowest state found from 100 collinear starts. The list's distances and energies, per Cr, are from rougher runs with fewer k-points, on one structure close to the final one. With the two compared states relaxed and with the full k-points, this state lies 75 meV per Cr below the state that parallel spins led to. The order that is lowest in the list ends 0.7 meV per Cr above this one. Some spins of a parallel start turned over by themselves, so there is no relaxed parallel state to compare with. The list leaves out further states, from −99 up.", "In its magnetic order, a distortion strains the crystal by up to 0.2% and shifts atoms by up to 0.07 Å, which is averaged out in the structure that is given."]}}